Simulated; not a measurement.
{"formula": "HfRuIr2", "space_group": "P4/mmm", "property": "Bader charges", "method": {"name": "r²SCAN, with Bader's analysis of the density", "program": "our DFT code", "known_error": "In our tests on over 100 crystals, our DFT code's and VASP's mean charges of an element differed by 0.01 e in the median, and by about 0.3 e at most, in perchlorates, where our DFT code's match a calculation with all the electrons."}, "notes": ["A Bader charge is not an oxidation state: in a salt it's usually smaller, and in an alloy it also counts how the atoms share the space.", "Our own script averages the atoms' charges, and gives any maximum of the density on a bond between two like atoms of a non-metal or metalloid to those atoms.", "Electrons between the atoms, as in an electride, count as an atom's unless the density has a maximum there.", "The values leave out spin–orbit coupling."], "values": {"mean_charges_e": {"Hf": 1.83, "Ru": -0.2, "Ir": -0.81}, "mean_basin_volumes_Å3": {"Hf": 11.1, "Ru": 15.0, "Ir": 17.5}}, "structure": {"cell": {"a": 3.941, "c": 3.927}, "sites": [["Hf", "1a", 0, 0, 0], ["Ru", "1c", 0.5, 0.5, 0], ["Ir", "2e", 0, 0.5, 0.5]], "relaxed_in": "r²SCAN", "starting_structure": "a calculated one from the Alexandria database"}, "ground_state": {"method": "r²SCAN", "program": "our DFT code", "energy_above_hull_meV_per_atom": 62, "magnetic_order": "none"}, "run_times": {"this_property": ["Our DFT code, r²SCAN single point with Bader charges (4 atoms, 3,528 k-points): 26 s on 4 vCPUs (AMD EPYC)."]}}